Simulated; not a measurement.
{"film": "amorphous In–Ga–Zn oxide (In:Ga:Zn = 4:1:1)", "defect": "one added H", "method": "Plane-wave PAW DFT in VASP 6.6.1, with the potentials In_d, Ga_d_GW, Zn, O and H, at 450 eV, in a periodic amorphous cell of about 72 metal atoms, made self-consistent at the one k-point (¼, ¼, ¼). Each run begins with a rough one in PBEsol, which in a charged cell gives a BRMIX warning, as it starts from neutral atoms. Every run is a single point at a structure that r²SCAN relaxed in our DFT code, in a cell that a learned potential had quenched. A defect's structure is a minimum from a search about one site. It needn't be the lowest there, nor its charge the stable one. The cell has one defect for about 100 O, and a uniform background cancels any charge. Its O are matched to the perfect film's by the least movement, which also names any vacant site, and a distance from the defect is from the nearest of that site and its H. r²SCAN and LAK are meta-GGAs, and HSE06 is a screened hybrid. A quadrupole coupling, as NMR sees it, is C_Q = eQV_zz/h, where V_zz is the largest principal value in size of the electric field gradient at the nucleus, with the atoms at rest and no spin. η is that tensor's asymmetry, from 0 to 1, and near 1 the sign of C_Q means little. Q is 2.85783 for ²H, −25.58 for ¹⁷O, 772 for ¹¹⁵In, 107 for ⁷¹Ga and 122 for ⁶⁷Zn, in mb (Pyykkö, Mol. Phys. 116, 1328, 2018), the last good to 8%. The cores are frozen, so their polarisation is left out. The atoms described are any H, any hydroxyl's O, the nearest metal to any H on metal and, where electrons are trapped, the nearby metal or pair of metals whose spheres gain most s electrons in r²SCAN. Beside an H, those must also match the metals that hold the electrons in our DFT code. If that leaves no O or no metal, the most changed one is added, which is that within 4 Å whose 1s level the defect moves most, up or down. In, Ga and Zn count as bonded to O within 2.65, 2.35 and 2.5 Å, and to H within 2.45, 2.2 and 2.25, and H to O within 1.3.", "film's_making": "The film is modelled by 7 cubic, periodic and stoichiometric cells of 174 atoms, with no surface and no hydrogen of their own. A learned potential cooled each from a melt, at 10 K/ps from 1,900 to 700 K, at no pressure. 1 more of this film's cells was dropped for beginning to crystallise. r²SCAN relaxed the cells to zero pressure, though a cube keeps a shear stress of about 1 GPa, and aged them: it put a vacancy (neutral, and +2) or a proton at each O, or a hydride beside each metal atom, relaxed, undid that and relaxed again, and kept any form that was over 0.04 eV lower with no O–O or metal–metal bond. A wider search can still find lower ones. A sputtered or ALD film isn't made so, and its structure may differ.", "known_errors": "Against PySCF's r²SCAN with all electrons in 11 small molecules, the gradients at In, Ga and Zn were on average 10 to 12% too small with the usual potentials, and 2 to 4% with semicore ones, which free the next s and p shells. With either they were about 4% too small at O, and 3% too large at H. In four cells of amorphous InGaZnO₄, semicore potentials raised In's by 10%, Ga's by 9% and Zn's by 4%. No value here is corrected for that. In five defects' cells with the usual potentials, a cutoff of 600 eV or four k-points moved an element's in r²SCAN by under 1% on average. No larger cell was tried, and no second code has repeated a film.", "lab_check": "Against seven measured couplings of Zn, Ga and O in crystalline oxides and hydroxides, r²SCAN's median miss was 20%, which misses our bar of 15%, LAK's 20% and HSE06's 18%. r²SCAN's were 20 to 26% too small at three Ga, 43% at the one Zn, and up to 17% too large at three O. With semicore potentials, which we tried afterwards, its median miss was 18%. We found none at In or H, or in a film.", "series": "Quadrupole couplings: added H atoms in amorphous In–Ga–Zn oxide (In:Ga:Zn = 4:1:1)", "cell": {"name": "cell 2, site 171", "atoms_with_no_defect": "In48 Ga12 Zn12 O102", "side_Å": 13.23, "film's_density_g/cm³": 6.37}, "charge": "−1", "hydrogen_is": "H on metal", "atoms_within_4_Å_of_the_defect_or_described_below,_by_their_numbers_in_this_cell,_xyz_in_Å": "H 174: 0.00 0.00 0.00; In 19: -0.08 1.88 0.18; Zn 60: 1.28 -0.67 1.40; In 29: -1.81 -0.76 0.55; O 164: 1.28 1.31 1.72; O 94: -1.06 -2.14 -0.89; O 129: 1.97 0.75 -1.45; O 117: -2.00 1.28 1.17; O 105: -0.47 -1.39 2.25; O 133: 2.17 -1.93 -0.22; O 93: -0.92 0.29 -2.81; Ga 58: -1.04 -1.49 -2.61; O 155: -3.15 0.15 -0.99; O 171: -0.88 2.74 -1.66; In 28: 0.81 -3.29 -1.05; In 17: 1.05 0.83 -3.31; O 161: 1.58 3.32 -0.67; In 9: 3.32 -0.91 -1.73; Zn 65: 3.17 2.12 -0.81; O 170: 2.47 -1.67 2.54; In 47: -2.52 1.66 -2.56", "about_this_form": ["This form came from a search for H on metal, which usually isn't the lowest at this charge: in r²SCAN a hydroxyl beside a metal–metal bond is often lower."], "nuclei": [{"nucleus": "²H of atom 174", "is": "an H on metal", "neighbours_(and_how_many_O_each_metal_has)": "In at 1.89 Å (5 O), Zn at 2.01 Å (4 O), In at 2.04 Å (5 O); nearest O at 2.52 and 2.55 Å", "C_Q_MHz": {"r²SCAN": 0.028, "LAK": 0.029, "HSE06": 0.028}, "η": {"r²SCAN": 0.83, "LAK": 0.82, "HSE06": 0.87}}, {"nucleus": "¹⁷O of atom 129", "is": "the most changed O within 4 Å", "neighbours_(and_how_many_O_each_metal_has)": "Zn at 1.93 Å (4 O), In at 2.07 Å (5 O), In at 2.16 Å (5 O)", "from_the_defect_Å": 2.56, "in_the_perfect_film": "Zn at 2.06 Å (4 O), In at 2.11 Å (5 O), In at 2.31 Å (6 O), In at 2.33 Å (5 O)", "moved_from_there_Å": 0.41, "in_the_perfect_film_in_r²SCAN": {"C_Q_MHz": 2.46, "η": 0.24}, "C_Q_MHz": {"r²SCAN": 3.05, "LAK": 2.86, "HSE06": 3.21}, "η": {"r²SCAN": 0.91, "LAK": 0.96, "HSE06": 0.87}}, {"nucleus": "¹¹⁵In of atom 19", "is": "the nearest metal to an H on metal", "neighbours": "O at 2.14, 2.18, 2.18, 2.24 and 2.36 Å; H at 1.89 Å; nearest metal Zn at 3.14 Å", "from_the_defect_Å": 1.89, "in_the_perfect_film": "O at 2.11, 2.15, 2.18, 2.23, 2.28 and 2.31 Å; nearest metal Zn at 3.12 Å", "moved_from_there_Å": 0.23, "in_the_perfect_film_in_r²SCAN": {"C_Q_MHz": 222, "η": 0.24}, "C_Q_MHz": {"r²SCAN": -183, "LAK": -183, "HSE06": -194}, "η": {"r²SCAN": 0.84, "LAK": 0.85, "HSE06": 0.83}}], "other_atoms_within_4_Å": {"columns": "the atom (and its neighbours), its distance from the defect in Å, C_Q in MHz in the perfect film in r²SCAN, the same here in r²SCAN, LAK and HSE06, and η here in r²SCAN", "rows": ["Zn 60 (4 O and 1 H, was 4 O) 2.01 -15.7 -16.3 -16.7 -17.1 0.57", "In 29 (5 O and 1 H, was 5 O) 2.04 -176 120 120 127 0.38", "O 164 (InGaZn) 2.52 4.69 4.63 4.20 4.89 0.55", "O 94 (In2Ga) 2.55 4.50 4.48 4.20 4.70 0.49", "O 117 (In4, was In3) 2.64 5.63 1.27 1.09 1.40 0.68", "O 105 (In3Zn) 2.68 2.75 2.65 2.53 2.81 0.26", "O 133 (In3Zn) 2.91 3.18 3.08 2.90 3.22 0.09", "O 93 (In2Ga) 2.97 5.38 5.79 5.44 6.01 0.38", "Ga 58 (4 O) 3.19 18.6 19.6 19.7 20.3 0.60", "O 155 (In4) 3.31 3.14 2.56 2.44 2.63 0.60", "O 171 (In3Ga) 3.32 2.15 2.15 2.09 2.15 0.23", "In 28 (6 O) 3.54 213 234 233 247 0.77", "In 17 (5 O) 3.57 82 -155 -153 -164 0.33", "O 161 (In2GaZn) 3.74 2.77 2.57 2.39 2.64 0.76", "In 9 (5 O) 3.86 109 109 108 113 0.69", "Zn 65 (4 O) 3.90 46.8 47.1 48.2 47.4 0.51", "O 170 (In2Zn) 3.92 4.87 5.16 4.65 5.49 0.15", "In 47 (6 O) 3.95 138 173 172 182 0.26"]}, "run_times": ["r²SCAN ground state, with core levels and field gradients, in VASP, 2 runs (174 to 175 atoms): 696 to 924 s each on 16 vCPUs (AMD EPYC).", "LAK ground state, with core levels and field gradients, in VASP (175 atoms): 769 s on 16 vCPUs (Intel Xeon).", "HSE06 ground state, with core levels and field gradients, in VASP (175 atoms): 2,181 s on 16 vCPUs (Intel Xeon)."]}